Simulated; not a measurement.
{"formula": "MgSeO4", "space_group": "Cmce", "property": "orbital make-up of the electronic states", "method": {"name": "r²SCAN, with Löwdin's projections of the states", "program": "our DFT code", "known_error": "In our tests on 61 crystals, our DFT code and VASP agreed within 0.05 eV on a centre and 1 point on a share nine times in ten, but another choice of orbitals often changes a share by 10 to 60% of itself, and typically moves a centre by 0.1 eV, or by 0.3 for an early metal's d and 0.7 for a metal's p."}, "notes": ["Our DFT code projects the states on free atoms' orbitals, made orthogonal by Löwdin's method, and our own script averages over energy, so counts and shares are approximate.", "A shell's centre is the mean energy of the middle 80% of its filled states, over all its element's atoms, and its marks are the means around their 10% and 90% points. Its count includes its share of the bonds, so a formally empty shell has one too.", "What a shell has below the lowest energy that is counted, as in the 2s bands of N, O and F, is left out, so its count can be short.", "Energies are from the valence-band top, and states are counted down to −12 eV. A shell may have gaps between its marks, so its centre is a mean and needn't be a level. Weight in a distant band can pull a mark far out, and the centre too.", "The shares of the highest filled and the lowest empty state are means over any states that are degenerate with them. Those within 0.3 eV can differ, since a flatter band nearby can outweigh that state.", "These states are calculated without spin–orbit coupling, which would split Se 4p.", "The remaining notes are on the crystal's structure and ground state.", "The gap in r²SCAN is typically 20 to 30% too narrow, by our tests."], "caution": "Some of these results are doubtful; see the notes after them.", "structure": {"cell": {"a": 6.677, "b": 13.315, "c": 6.311}, "sites": [["Mg", "8f", 0, 0.1072, 0.1345], ["Se", "8f", 0, 0.1296, 0.6023], ["O", "8f", 0, 0.0517, 0.8075], ["O", "8f", 0, 0.2413, 0.7043], ["O", "16g", 0.1879, 0.1099, 0.4395]], "relaxed_in": "r²SCAN", "starting_structure": "a guess, made by putting other elements into another crystal's structure, and relaxing or resizing it with learned potentials"}, "values": {"filled_shells": {"Se 4p": {"electrons_per_atom": 1.4, "centre_eV": -5.51, "lower_mark_eV": -6.3, "upper_mark_eV": -3.4}, "O 2p": {"electrons_per_atom": 5.0, "centre_eV": -2.33, "lower_mark_eV": -6.2, "upper_mark_eV": -0.4}}, "shares_within_0.3_eV_of_the_valence_band_top_percent": {"O 2p": 99, "the rest": 1}, "shares_within_0.3_eV_of_the_conduction_band_bottom_percent": {"O 2p": 30, "Se 4p": 1, "the rest": 70}, "shares_of_the_highest_filled_state_percent": {"O 2p": 99, "the rest": 1}, "shares_of_the_lowest_empty_state_percent": {"O 2p": 27, "Se 4p": 1, "the rest": 73}}, "ground_state": {"method": "r²SCAN", "program": "our DFT code", "energy_above_hull_meV_per_atom": 59, "magnetic_order": "none"}, "notes_on_the_results": {"notes": ["The rest of the states lies in shells that aren't named, such as most elements' outer s, or in no orbital, as between the atoms. At the conduction-band bottom it is so large that the named shells are a poor description. Most metals' empty p shells aren't projected on, so their neighbours' counts and shares take in part of that weight.", "The remaining notes are on the crystal's structure and ground state.", "The crystal lies 59 meV per atom above another structure of this formula, one from the Materials Project in space group Cmcm."]}, "run_times": {"this_property": ["Our DFT code, r²SCAN single point with density of states (24 atoms, 100 k-points, 900-point k-mesh for the density of states): 37 s on 16 vCPUs (Intel Xeon)."]}}